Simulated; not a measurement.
{"formula": "SrMgAu4Al2", "space_group": "R-3m", "property": "orbital make-up of the electronic states", "method": {"name": "r²SCAN, with Löwdin's projections of the states", "program": "our DFT code", "known_error": "In our tests on 61 crystals, our DFT code and VASP agreed within 0.05 eV on a centre and 1 point on a share nine times in ten, but another choice of orbitals often changes a share by 10 to 60% of itself, and typically moves a centre by 0.1 eV, or by 0.3 for an early metal's d and 0.7 for a metal's p."}, "notes": ["Our DFT code projects the states on free atoms' orbitals, made orthogonal by Löwdin's method, and our own script averages over energy, so counts and shares are approximate.", "A shell's centre is the mean energy of the middle 80% of its filled states, over all its element's atoms, and its marks are the means around their 10% and 90% points. Its count includes its share of the bonds, so a formally empty shell has one too.", "Energies are from the Fermi level, and states are counted down to −12 eV, or −17 for Al 3p. A shell may have gaps between its marks, so its centre is a mean and needn't be a level. Weight in a distant band can pull a mark far out, and the centre too.", "Densities of states are of both spins, and are converged to about 5%, except beside narrow peaks and in dips. Those at the Fermi level are averaged over about 0.1 eV, so beside a steep edge they take in its tail.", "The rest of the states lies in shells that aren't named, such as most elements' outer s, or in no orbital, as between the atoms. Most metals' empty p shells aren't projected on, so their neighbours' counts and shares take in part of that weight.", "The empty d shell of Sr is projected on for the shares, and not for the counts.", "The d shell of Sr is wide enough to take in part of the neighbours' states, so its weight at the Fermi level can be too high.", "These states are calculated without spin–orbit coupling, which would split Au 5d."], "values": {"filled_shells": {"Au 5d": {"electrons_per_atom": 9.7, "centre_eV": -5.21, "lower_mark_eV": -6.5, "upper_mark_eV": -3.9}, "Al 3p": {"electrons_per_atom": 2.7, "centre_eV": -3.55, "lower_mark_eV": -7.2, "upper_mark_eV": -0.5}}, "states_at_the_fermi_level_per_eV_per_atom": 0.31, "mean_states_per_eV_per_atom_in_ranges_from_the_fermi_level": {"−1.5 to 0 eV": 0.34, "−0.3 to 0 eV": 0.33, "0 to 0.3 eV": 0.32, "0 to 1.5 eV": 0.33}, "shares_at_the_fermi_level_percent": {"Al 3p": 35, "Sr 4d": 17, "Au 5d": 12, "the rest": 36}, "states_at_the_fermi_level_per_eV_per_atom_of_its_element": {"Sr 4d": 0.43, "Au 5d": 0.075, "Al 3p": 0.43}}, "structure": {"cell": {"a": 4.453, "c": 28.079}, "sites": [["Sr", "3a", 0, 0, 0], ["Mg", "3b", 0, 0, 0.5], ["Au", "6c", 0, 0, 0.134], ["Au", "6c", 0, 0, 0.4044], ["Al", "6c", 0, 0, 0.237]], "relaxed_in": "r²SCAN", "starting_structure": "a calculated one from the Alexandria database"}, "ground_state": {"method": "r²SCAN", "program": "our DFT code", "energy_above_hull_meV_per_atom": 106, "magnetic_order": "none"}, "notes_on_the_results": {"notes": ["Within 1.5 eV of the Fermi level the density of states, per eV and atom and averaged over about 0.1 eV, is highest (0.43) at +0.90 eV. Within 1.5 eV of the Fermi level it is lowest (0.26) at +1.30 eV."]}, "run_times": {"this_property": ["Our DFT code, r²SCAN single point with density of states, 2 runs (8 atoms, 9×9×9 k-mesh, 17×17×17 k-mesh for the density of states): 18 to 24 s each on 16 vCPUs (AMD EPYC).", "Of these, the runs added for the analysis of the shells (methods run: r²SCAN) used 4.8 vCPU-minutes.", "Of these, the runs added for the analysis of the Fermi level (methods run: r²SCAN) used 6.4 vCPU-minutes.", "A calculation may also rest on runs that weren't added for it."]}}